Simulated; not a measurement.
{"formula": "SrPu2O8", "space_group": "C2/m", "property": "effective masses", "method": {"name": "r²SCAN without spin–orbit coupling or phonons, as the bare bands' conductivity masses, averaged over each edge's carriers at 300 K", "program": "The DFT code and BoltzTraP2 26.3.1"}, "notes": ["A carrier's mass is the harmonic mean over directions.", "The distance to the next band is the least at one k-point, among the states within 0.1 eV of the edge.", "The moments are held in their order, which a real crystal may have lost at 300 K. Another order, even of nearly the same energy, can halve or double a heavy mass.", "Values are capped at 50 mₑ. A heavier mass is only rough, and the interpolation's noise can make it far too light.", "In reality an actinide's 5f bands are much changed by spin–orbit coupling and by correlation, which are left out, so the figures for any edge that is made of them are only a rough guide.", "The remaining notes are on the crystal's structure and ground state.", "A partly filled 5f shell has several states in r²SCAN, and a calculation can end in one that is up to 0.1 eV per atom above the lowest, with another gap and another ranking of the magnetic orders.", "r²SCAN puts the filled 5f levels of plutonium too high and the empty ones too low, so the real gap may be much wider than r²SCAN's, as it was by 1.5 to 2 eV in our tests of three dioxides.", "With spin–orbit coupling a gap in r²SCAN is usually too narrow, so it needn't be nearer the real one than the gap without.", "r²SCAN can choose the wrong magnetic order, or give one to a crystal that really has none."], "caution": "Some of these results are doubtful; see the notes after them.", "structure": {"cell": {"a": 10.104, "b": 6.799, "c": 5.593, "beta": 102.24}, "sites": [["Sr", "2a", 0, 0, 0], ["Pu", "4i", 0.2765, 0, 0.5288], ["O", "4i", 0.181, 0, 0.7631], ["O", "4i", 0.3753, 0, 0.3035], ["O", "8j", 0.1457, 0.2103, 0.3318]], "relaxed_in": "r²SCAN", "starting_structure": "a calculated one from the Alexandria database"}, "values": {"electron_mass_mₑ": 4.2, "electron_masses_by_direction_mₑ": {"along b": 1.4, "at 6° from c": "over 50", "at 6° from the normal to the bc plane": "over 50"}, "electron_density_of_states_mass_mₑ": 16, "effective_density_of_conduction_states_at_300_K_per_cm3": 1.6e+21, "conduction_bottom_at": "Γ", "distance_to_the_next_conduction_band_of_its_spin_eV": 0.08, "hole_mass_mₑ": 9.3, "hole_masses_by_direction_mₑ": {"along b": 4.3, "at 18° from c": 17, "at 18° from the normal to the bc plane": 34}, "hole_density_of_states_mass_mₑ": 15, "effective_density_of_valence_states_at_300_K_per_cm3": 1.4e+21, "valence_top_at": "Γ", "distance_to_the_next_valence_band_of_its_spin_eV": 0.17}, "ground_state": {"method": "r²SCAN", "program": "dft", "energy_above_hull_meV_per_atom": 157, "magnetic_order": "antiferromagnetic"}, "notes_on_the_results": {"notes": ["Electrons, whose edge lies at Γ: 1.41 mₑ along b, 760 at 6° from c and 880 at 6° from the normal to the bc plane, with a harmonic mean of 4.22. Their density-of-states mass, with all bands and valleys, is 15.8 mₑ. At the edge's own wavevector, the next band of its spin lies 0.15 eV higher. Among the states within 0.1 eV of the edge, that vertical distance falls to about 0.08 eV.", "The gap of these bands, 1.19 eV, is well under HSE06's, 2.73, so their edges may be other states than the real ones, or have other shapes.", "The remaining notes are on the crystal's structure and ground state.", "The ground state's moments on plutonium are the spins alone, without the orbital moments that spin–orbit coupling brings. The real moments on plutonium, and their order, may be quite different, or they may vanish."], "on_the_method": {"known_error": "We have no test on magnets or on bands as narrow as its electrons' and holes', whose masses depend strongly on the functional, and whose real carriers often hop as small polarons."}}, "run_times": {"this_property": ["r²SCAN single point with band energies, 6 runs (11 atoms, 216 k-points, spin-polarised): from 48 s (bands at 1 k-point) to 87 s (bands at 320 k-points) on 16 vCPUs, summing to 6.8 min.", "BoltzTraP2, band interpolation and Boltzmann transport (11 atoms, 12 bands, 592 irreducible k-points): 9 s on 4 vCPUs (AMD EPYC).", "Together these used 1.8 vCPU-hours."]}}